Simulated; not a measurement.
{"formula": "Ba6Sc2Al4O15", "space_group": "P2/c", "property": "point defect", "of": {"defect": "Sc vacancy"}, "method": {"name": "r²SCAN supercell at one k-point, searched from several starting structures in PBEsol, corrected for its size, and set against HSE06's band edges", "program": "VASP 6.6.1, with our DFT code for the band edges and the permittivity, and pydefect 0.10.1 for the correction"}, "notes": ["Charges from +3 to −3 were calculated, in a supercell of 108 atoms whose images lie 9.7 Å apart. There, at one mean-value k-point, away from Γ, VASP relaxed 67 defect structures with PBEsol, and then, with r²SCAN, the best at each charge that the defect held. A relaxation stops, often at its first step in the second functional, once it is predicted to gain under 4 meV more in the first or 8 meV in the second, and that gain is counted. One that runs out of steps may have up to 50 meV left. The size correction (after Kumagai and Oba) uses a static permittivity of 15 to 23 by axis.", "Only the nearest neighbours are listed, so longer bonds may be left out.", "The remaining notes are on the crystal's structure and ground state.", "The gap in r²SCAN is typically 20 to 30% too narrow, by our tests."], "caution": "Some of these results are doubtful; see the notes after them.", "values": {"stable_charges": null, "transition_levels": null, "formation_energy_with_fermi_level_at_valence_band_top_eV": null, "formation_energy_with_fermi_level_in_mid_gap_eV": null}, "structure": {"cell": {"a": 7.756, "b": 5.769, "c": 18.067, "beta": 92.02}, "sites": [["Ba", "2e", 0, 0.2347, 0.25], ["Ba", "2f", 0.5, 0.1926, 0.25], ["Ba", "4g", 0.0276, 0.2475, 0.5884], ["Ba", "4g", 0.4987, 0.2533, 0.5806], ["Sc", "4g", 0.2515, 0.2496, 0.4114], ["Al", "4g", 0.2226, 0.2581, 0.7715], ["Al", "4g", 0.2492, 0.2485, 0.0535], ["O", "2e", 0, 0.7205, 0.25], ["O", "4g", 0.0563, 0.2597, 0.1037], ["O", "4g", 0.2366, 0.0038, 0.4965], ["O", "4g", 0.238, 0.4933, 0.9923], ["O", "4g", 0.2444, 0.023, 0.8347], ["O", "4g", 0.2658, 0.4843, 0.3213], ["O", "4g", 0.3174, 0.1839, 0.6902], ["O", "4g", 0.4674, 0.251, 0.0889]], "relaxed_in": "r²SCAN", "starting_structure": "a guess, made by putting other elements into another crystal's structure, and relaxing or resizing it with learned potentials"}, "ground_state": {"method": "r²SCAN", "program": "our DFT code", "energy_above_hull_meV_per_atom": 0, "magnetic_order": "none"}, "notes_on_the_results": {"notes": ["The band edges are HSE06's, by our DFT code, 5.4 eV apart. Aligned by the mean electrostatic potential, HSE06's valence-band top lies 0.77 eV below r²SCAN's, and its conduction-band bottom 0.29 eV above r²SCAN's, whose gap is 4.32 eV with the supercell's settings. Unless it is said below, a deep level stays put while those edges move, so its depth changes by that edge's shift.", "The defect's levels aren't settled, since at a charge of +1 the whole cell rearranged. Started from the same rearrangement, the perfect supercell gains nothing that matters in PBEsol, so the rearrangement is the defect's own, and reaches too far for this cell.", "The study goes on without counting those runs of the defect, so none of the numbers below is settled. As the Fermi level rises through the gap, the defect's charge goes from +3 to +1, then 0, then −1, then −3. (+3/+1) lies 0.10 eV above the valence-band top and 5.28 eV below the conduction-band bottom. It takes more than one electron at once (negative U), and there the charge +2 lies 0.20 eV higher. (+1/0) lies 0.50 eV above the valence-band top and 4.87 eV below the conduction-band bottom. (0/−1) lies 0.61 eV above the valence-band top and 4.76 eV below the conduction-band bottom. (−1/−3) lies 1.24 eV above the valence-band top and 4.14 eV below the conduction-band bottom. It takes more than one electron at once (negative U), and there the charge −2 lies 0.66 eV higher.", "At a charge of −3, its 6 nearest O (at first 2.09 to 2.39 Å away) move by 0.1 to 0.7 Å outwards. At a charge of −1, one O atom nearby moves 3.0 Å, into the empty site, and then has 1 O at 1.54 Å. At a charge of 0, with one unpaired electron and 64% of the atoms' spin on three O, one O atom nearby moves 1.4 Å, and then has 1 O at 1.43 Å, while 2 other O atoms move 0.7 to 0.8 Å. At a charge of +1, one O atom nearby moves 2.1 Å, into the empty site, and then has 2 O at 1.48 Å. At a charge of +3, one O atom nearby moves 1.8 Å, and then has 2 O at 1.38 to 1.64 Å, while one other O atom moves 0.9 Å towards the site, and 4 atoms have between them formed 2 O–O bonds of 1.39 Å.", "Formation energy, not settled: 0.37 eV with the Fermi level in mid-gap (4.65 eV at the valence-band top and −7.68 eV at the conduction-band bottom), under the conditions of growth that favour the defect most, with a chemical potential, counted from the element at 0 K, of −8.45 eV for Sc, in equilibrium with O₂ gas at 1000 K and 1 bar, solid Ba₃Al₄O₉ (structure by analogy) and solid Ba₄Al₂O₇ from the Materials Project. Under the conditions that favour it least, it costs 7.08 eV more. Where the energy is below zero, the defect would form until it had moved the Fermi level.", "At a charge of 0 the defect can capture an electron from the conduction-band bottom, which frees 4.76 eV. Its luminescence isn't settled, since its levels aren't, so these numbers are only for information. The atoms then rearrange, by 16.3 amu^½ Å in mass-weighted distance, and give 1.32 eV to phonons, so the emission peaks at 3.44 eV. Of that relaxation, 0.31 eV is the correction for the cell's size, mostly for the ions' polarisation beyond it. The motion and its forces are only those within the cell. An atom moves by 1.5 Å or more, so that distance is too long if a like site lies nearer. By the forces that set off that motion, the phonons' mean energy is 45 meV, and so the Huang–Rhys factor is 29. That makes the band 0.58 eV wide at half its height in the cold, and 0.69 eV at 300 K. The two states' parabolas cross 2.2 eV up, which is the classical barrier to capture without light. Any error in HSE06's gap passes into these energies.", "At a charge of +3, +1 and −1 at least one starting structure didn't settle, or rearranged the whole cell, and is left out. At a charge of −1 or above, the vacancy's holes can bond the anions around it in many ways. So further starting structures brought those anions together, or moved one towards the empty site. The most promising new structures, if any, were also relaxed in r²SCAN, and count where it finds them clearly lower. A still lower one isn't ruled out. That near the valence-band top, and at so high a charge, (+3/+1) may not lie in the gap at all, given the error of the correction for the cell's size. Not every starting structure settled in the search for a distortion that traps a hole at a charge of −3, so a lower state at a charge of −2 may have been missed. (+1/0) lies inside r²SCAN's own valence band, and is in the gap only if it really stays put while that edge moves to HSE06's.", "These further numbers aren't settled. Another state at a charge of +1 isn't counted, since the whole cell rearranged. If it is counted, then by r²SCAN's own states, at +3, +2, +1, 0, −1, −2 and −3, (+1/−1) lies 0.66 eV above the valence-band top. At a charge of −2 the search for a trapped hole found one that is bound by 1.89 eV, but without the hole that structure relaxes in PBEsol to 0.15 eV below the counted one at −3. The distortion that traps the hole costs 1.22 eV, so that its light would peak at 2.26 eV."], "on_the_method": {"known_error": "This sort of defect wasn't checked systematically, but donors' levels deeper than 0.1 eV were 0.4 eV from measured ones on average, and anion vacancies' 0.6 eV; formation energies were 0.5 eV off for Schottky and Frenkel pairs, nearly all in halides, and a like calculation of neutral oxygen vacancies was 0.8 eV off."}}, "run_times": {"this_property": ["Our DFT code, r²SCAN single point (54 atoms, 12 k-points): 7 s on 16 vCPUs (AMD EPYC).", "Our DFT code, HSE06 single point with band energies (54 atoms, 8 k-points, bands at 1 k-point): 4.2 min on 32 vCPUs (Intel Xeon).", "Our DFT code, r²SCAN single point with band energies (54 atoms, 30 k-points, bands at 4 k-points): 17 s on 16 vCPUs (Intel Xeon).", "Our DFT code, r²SCAN DFPT Γ-point phonons, permittivity and Born charges with their ground state (54 atoms, 12 k-points, further k-points of its own for the field's response): 2.6 min on 16 vCPUs (AMD EPYC).", "pydefect, finite-size charge corrections, 85 runs: 2 to 6 s each on 4 vCPUs, summing to 4.1 min.", "Its runs, timed or not, include those on the perfect crystal, and any on an element, but not those behind its hull of competing phases."]}}